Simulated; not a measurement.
{"formula": "Sc2MnGa3", "space_group": "Fmmm", "property": "relaxed structure and formation energy", "method": {"name": "r²SCAN", "program": "dft", "known_error": "On magnetic metals in our tests, it missed measured formation enthalpies by 0.08 eV per atom and volumes by 2% on average. Its competing phases and elements may have used any of our builds. Put on one zero, their energies agreed within 0.13 meV per atom in nine of ten, but about one magnetic run in fifty ended in another state."}, "notes": ["A learned potential took the relaxation's first steps, and DFT finished it. No distortion of lower symmetry was looked for, except any that an order of spins or orbitals brings, so the crystal may be unstable against one.", "The hull is built from a list of measured and predicted phases of these elements, in the same method. Most of those were relaxed by a learned potential and then loosely by DFT, which in a few left the potential's cell as it was.", "In our tests the cohesive energies of 22 transition metals missed by 0.4 eV per atom on average, and a compound carries its elements' errors in proportion.", "The states at the Fermi level are averaged over about 0.1 eV.", "A label such as Sc1 counts that element's sites, in the structure's order.", "The formation energy is relative to hcp Sc (ferromagnetic in r²SCAN, unlike the real metal; the moments lower that metal by about 40 meV per Sc atom), antiferromagnetic δ-Mn (lower in r²SCAN than its usual form) and α-Ga.", "Our list of phases has no other structure of this formula, so none was compared.", "r²SCAN can give a metal moments that are too large, or that the real one lacks, and can choose the wrong order."], "values": {"formation_energy_eV_per_atom": -0.56, "energy_above_hull_meV_per_atom": 6, "cohesive_energy_eV_per_atom": 3.86, "band_gap_eV": 0.0, "states_at_fermi_level_per_eV_per_atom": 0.46, "unenhanced_sommerfeld_coefficient_mJ_per_K2_per_mol_of_atoms": 1.08, "density_g_per_cm3": 5.59, "volume_Å3_per_atom": 17.54, "magnetic_order": "antiferromagnetic", "kind_of_order_is_decided_in_this_method": true, "net_moment_μB_per_formula_unit": 0.0, "dimensions_of_bonding": 3, "is_polar": false, "nearest_neighbours_Å": {"Mn–Ga": 2.51, "Sc–Ga": 2.97}, "neighbours": {"Sc1": "8 Ga (4 at 2.97 and 4 at 2.99 Å), 4 Mn at 2.98 Å and 2 Sc at 3.17 Å", "Sc2": "10 Ga (4 at 2.97, 2 at 2.98 and 4 at 3.01 Å), 2 Mn at 2.99 Å and 2 Sc at 3.16 and 3.18 Å", "Mn": "5 Ga (3 at 2.51 and 2 at 3.17 Å) and 6 Sc (4 at 2.98 and 2 at 2.99 Å)", "Ga1": "3 Mn (1 at 2.51 and 2 at 3.17 Å), 2 Ga at 2.55 Å and 6 Sc (2 at 2.98 and 4 at 2.99 Å)", "Ga2": "1 Mn at 2.51 Å, 4 Ga (1 at 2.53, 1 at 2.55 and 2 at 3.17 Å) and 6 Sc (4 at 2.97 and 2 at 3.01 Å)"}, "lowest_mixture_of_other_formulas": [{"formula": "Sc3Ga5", "space_group": "Pnma", "share_of_atoms": 0.593, "formation_energy_eV_per_atom": -0.655, "structure_is_from": "the Materials Project"}, {"formula": "ScMnGa", "space_group": "P-62m", "share_of_atoms": 0.333, "formation_energy_eV_per_atom": -0.494, "structure_is_from": "our own calculations"}, {"formula": "Mn3Ga", "space_group": "I4/mmm", "share_of_atoms": 0.074, "formation_energy_eV_per_atom": -0.172, "structure_is_from": "the Materials Project"}], "energy_above_that_mixture_meV_per_atom": 6}, "structure": {"cell": {"a": 6.345, "b": 8.772, "c": 15.125}, "sites": [["Sc", "8f", 0.25, 0.25, 0.25], ["Sc", "8g", 0.2494, 0, 0], ["Mn", "8i", 0, 0, 0.1674], ["Ga", "8i", 0, 0, 0.3333], ["Ga", "16m", 0, 0.2474, 0.0838]], "relaxed_in": "r²SCAN", "before_relaxation": {"source": "a calculated one from the Alexandria database", "space_group": "Fmmm", "cell": {"a": 6.29, "b": 8.807, "c": 15.147}, "sites": [["Sc", "8f", 0.25, 0.25, 0.25], ["Sc", "8g", 0.2462, 0, 0], ["Mn", "8i", 0, 0, 0.1683], ["Ga", "8i", 0, 0, 0.3328], ["Ga", "16m", 0, 0.2444, 0.0847]]}}, "run_times": {"relaxation_and_ground_state": ["The learned potential PET-OMat, first guess at the structure, which DFT may not use (12 atoms): 10 s on 4 vCPUs (AMD EPYC).", "r²SCAN single point, 6 runs (12 atoms, spin-polarised): from 15 s (48 k-points) to 24 s (189 k-points, light settings) on 4 vCPUs (AMD EPYC), summing to 1.8 min.", "r²SCAN single point, 10 runs (spin-polarised): from 15 s (24 atoms, 96 k-points, light settings) to 57 s (24 atoms, 252 k-points) on 16 vCPUs, summing to 4.0 min.", "r²SCAN relaxation, 2 runs (spin-polarised): 22 s (12 atoms, 189 k-points, 5 steps) and 35 s (24 atoms, 90 k-points, 4 steps) on 16 vCPUs (AMD EPYC).", "r²SCAN single point with band energies (24 atoms, 252 k-points, bands at 121 k-points, spin-polarised): 93 s on 16 vCPUs (AMD EPYC).", "Together these used 1.9 vCPU-hours."]}}